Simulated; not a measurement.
{"formula": "BaYCuCoO5", "space_group": "P4mm", "property": "Bader charges", "method": {"name": "r²SCAN+U (U = 3 eV on Cu and 2.3 eV on Co), with Bader's analysis of the density", "program": "our DFT code", "known_error": "In our tests on over 100 crystals, our DFT code's and VASP's mean charges of an element differed by 0.01 e in the median, and by about 0.3 e at most, in perchlorates, where our DFT code's match a calculation with all the electrons."}, "notes": ["Sites are numbered by element in the order of the structure's list, and are given only where an element's atoms differ by 0.05 e or more.", "A Bader charge is not an oxidation state: in a salt it's usually smaller, and in an alloy it also counts how the atoms share the space.", "Our own script averages the atoms' charges, and gives any maximum of the density on a bond between two like atoms of a non-metal or metalloid to those atoms.", "The remaining notes are on the crystal's structure and ground state.", "In our tests on ten oxides and oxychlorides of divalent Cu, the gap in r²SCAN with a U missed measured ones by 0.4 eV on average, and was from 1.0 too narrow to 0.4 too wide.", "r²SCAN+U can choose the wrong magnetic order, or give one to a crystal that really has none.", "Where Cu is beyond divalent, the gap and the moments can be false: r²SCAN with a U gave both to LaCuO₃, whose films are paramagnetic metals (Wang et al., arXiv:2504.07369, 2025)."], "structure": {"cell": {"a": 3.869, "c": 7.636}, "sites": [["Ba", "1a", 0, 0, 0], ["Y", "1a", 0, 0, 0.4768], ["Cu", "1b", 0.5, 0.5, 0.2621], ["Co", "1b", 0.5, 0.5, 0.7216], ["O", "1b", 0.5, 0.5, 0.9545], ["O", "2c", 0.5, 0, 0.2834], ["O", "2c", 0.5, 0, 0.653]], "relaxed_in": "r²SCAN+U (U = 3 eV on Cu and 2.3 eV on Co)", "starting_structure": "a calculated one from the Alexandria database"}, "values": {"mean_charges_e": {"Ba": 1.58, "Y": 2.25, "Cu": 1.1, "Co": 1.58, "O": -1.3}, "charges_of_unlike_sites_e": {"O1": -1.24, "O2": -1.31, "O3": -1.33}, "mean_basin_volumes_Å3": {"Ba": 21.9, "Y": 11.9, "Cu": 9.8, "Co": 8.6, "O": 12.4}}, "ground_state": {"method": "r²SCAN+U", "program": "our DFT code", "energy_above_hull_meV_per_atom": 0, "magnetic_order": "antiferromagnetic"}, "run_times": {"this_property": ["Our DFT code, r²SCAN+U single point with Bader charges (18 atoms, 200 k-points, spin-polarised): 24 s on 16 vCPUs (AMD EPYC)."]}}